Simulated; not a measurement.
{"formula": "Y2CrAlC", "space_group": "P4/mmm", "property": "relaxed structure and formation energy", "method": {"name": "r²SCAN", "program": "dft", "known_error": "On magnetic metals in our tests, it missed measured formation enthalpies by 0.08 eV per atom and volumes by 2% on average. Its competing phases and elements may have used any of our builds. Put on one zero, their energies agreed within 0.13 meV per atom in nine of ten, but about one magnetic run in fifty ended in another state."}, "notes": ["A learned potential took the relaxation's first steps, and DFT finished it. No distortion of lower symmetry was looked for, except any that an order of spins or orbitals brings, so the crystal may be unstable against one.", "The hull is built from a list of measured and predicted phases of these elements, in the same method. Most of those were relaxed by a learned potential and then loosely by DFT, which in a few left the potential's cell as it was.", "In our tests the cohesive energies of 22 transition metals missed by 0.4 eV per atom on average, and a compound carries its elements' errors in proportion.", "The states at the Fermi level are averaged over about 0.1 eV.", "Our list of phases has no other structure of this formula, so none was compared.", "r²SCAN puts the magnetic metals Cr, Fe and Co too low in energy beside many of their compounds, so one that has been made can seem unstable, most of all where that element is among its competing phases. In our tests, the formation energies of CoSb, Co₂P, Zr₂Co, HfCo₂, FeGe, FeSi and Cr₃Si lay about 0.1 to 0.2 eV per atom above measured ones, but those of Pt's alloys with Cr or Fe (CrPt₃, FePt, FePt₃ and Fe₃Pt) lay about as far below.", "r²SCAN can give a metal moments that are too large, or that the real one lacks, and can choose the wrong order."], "structure": {"cell": {"a": 4.986, "c": 3.919}, "sites": [["Y", "2e", 0, 0.5, 0.5], ["Cr", "1a", 0, 0, 0], ["Al", "1c", 0.5, 0.5, 0], ["C", "1b", 0, 0, 0.5]], "relaxed_in": "r²SCAN", "before_relaxation": {"source": "a calculated one from the Alexandria database", "space_group": "P4/mmm", "cell": {"a": 4.968, "c": 3.9}, "sites": [["Y", "2e", 0, 0.5, 0.5], ["Cr", "1a", 0, 0, 0], ["Al", "1c", 0.5, 0.5, 0], ["C", "1b", 0, 0, 0.5]]}}, "values": {"formation_energy_eV_per_atom": -0.368, "energy_above_hull_meV_per_atom": 61, "cohesive_energy_eV_per_atom": 4.95, "band_gap_eV": 0.0, "states_at_fermi_level_per_eV_per_atom": 0.34, "unenhanced_sommerfeld_coefficient_mJ_per_K2_per_mol_of_atoms": 0.8, "density_g_per_cm3": 4.58, "volume_Å3_per_atom": 19.48, "magnetic_order": "antiferromagnetic", "kind_of_order_is_decided_in_this_method": true, "net_moment_μB_per_formula_unit": 0.0, "dimensions_of_bonding": 3, "is_polar": false, "nearest_neighbours_Å": {"Cr–C": 1.96, "Y–C": 2.49, "Y–Al": 3.17}, "neighbours": {"Y": "2 C at 2.49 Å (180° apart), 4 Cr at 3.17 Å, 4 Al at 3.17 Å and 4 Y at 3.53 Å", "Cr": "2 C at 1.96 Å (180° apart) and 8 Y at 3.17 Å", "Al": "8 Y at 3.17 Å", "C": "2 Cr at 1.96 Å (180° apart) and 4 Y at 2.49 Å [CCr₂Y₄ octahedron]"}, "shortest_distances_of_other_pairs_Å": {"Cr–Al": 3.53, "Cr–Cr": 3.92, "Al–Al": 3.92}, "lowest_mixture_of_other_formulas": [{"formula": "Y3AlC", "space_group": "Pm-3m", "share_of_atoms": 0.4, "formation_energy_eV_per_atom": -0.534, "structure_is_from": "the Materials Project"}, {"formula": "Y3AlC3", "space_group": "Pmma", "share_of_atoms": 0.28, "formation_energy_eV_per_atom": -0.519, "structure_is_from": "the Materials Project"}, {"formula": "Cr", "share_of_atoms": 0.2}, {"formula": "YAl2", "space_group": "Fd-3m", "share_of_atoms": 0.12, "formation_energy_eV_per_atom": -0.581, "structure_is_from": "the Materials Project"}], "energy_above_that_mixture_meV_per_atom": 61}, "notes_on_the_results": {"notes": ["The formation energy is relative to hcp Y (ferromagnetic in r²SCAN, unlike the real metal; the moments lower that metal by about 40 meV per Y atom), antiferromagnetic bcc Cr, fcc Al and graphite."]}, "run_times": {"relaxation_and_ground_state": ["The learned potential PET-OMat, first guess at the structure, which DFT may not use (5 atoms): 10 s on 4 vCPUs (AMD EPYC).", "r²SCAN single point, 9 runs: from 8 s (5 atoms, 432 k-points, light settings) to 33 s (10 atoms, 216 k-points, spin-polarised, light settings) on 4 vCPUs (Intel Xeon), summing to 3.4 min.", "r²SCAN single point (10 atoms, 448 k-points, spin-polarised): 6 s on 16 vCPUs (AMD EPYC).", "r²SCAN relaxation (5 atoms, 384 k-points, spin-polarised, 4 steps): 27 s on 4 vCPUs (Intel Xeon).", "r²SCAN relaxation, 2 runs (10 atoms, spin-polarised, 5 steps): 8 s (210 k-points) and 15 s (192 k-points) on 16 vCPUs.", "r²SCAN single point with band energies (10 atoms, 448 k-points, bands at 138 k-points, spin-polarised): 15 s on 16 vCPUs (Intel Xeon).", "Together these used 28 vCPU-minutes."]}}